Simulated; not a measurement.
{"material": "In on β-Ga₂O₃(100)", "family": "contacts to zinc oxide and gallium oxide", "design": {"semiconductor": "beta-Ga2O3", "face": "(100)", "contact": "In"}, "name": "In on β-Ga₂O₃(100)", "semiconductor": "beta-Ga2O3", "semiconductor_face": "(100)", "contact": "In", "contact_structure": "body-centred tetragonal", "contact_space_group": "I4/mmm", "spin": "none, so any magnetic order is left out", "terminating_element": null, "segregated_element": null, "method": "Periodic cells of alternating semiconductor and contact, each with two interfaces and its own orientation of the contact, which takes the strain. The learned potential PET-MAD chose each cell's endings and arrangement. The DFT code then relaxed all but the semiconductor's middle in r²SCAN (with that build's own PAW datasets, at 540 eV). That build's own runs of the bulk crystals set its energies and levels against tables of the crystals' lattices, energies of formation and HSE06 band edges. Those tables and the comparison with measurements were made beforehand, with older builds of the DFT code. A barrier joins r²SCAN's Fermi level to the bulk's HSE06 band edges through the electrostatic potential in that middle. It and the interface energy are means of the cell's two interfaces. The interface energy is against the bulk semiconductor and the strained contact, whose strain energy is the learned potential's, at the chemical potentials given, which are in the middle of any range that is left free, and against the pure element for any added atoms. That with no reservoir has each cell at the potentials that favour it least, of those that the two crystals allow. A relaxation has settled once its forces are under 0.12 eV/Å and the next step promises under 0.03 eV, or once they are under 0.35 eV/Å and two steps have gained under 0.03 eV.", "check_against_measurements": {"summary": "This method failed its comparison with measurements on such contacts. Against published electron barriers of 28 contacts on ZnO and β-Ga₂O₃, it was 0.57 eV off (root mean square), and 0.28 eV too low on average. The difference between two contacts was 0.75 eV off, which is worse than the 0.25 eV of predicting none, as it makes barriers vary with the metal far more than measured ones do. Compounds and interface energies are unchecked. That comparison came before the search was made to favour stoichiometric faces, and a rerun of most of its cases was still worse than predicting none. The calculated gaps of ZnO and β-Ga₂O₃ are only 2.50 and 4.19 eV, against a measured 3.35 (as quoted in Allen's thesis, University of Canterbury, 2008) and 4.88 (as quoted by Mock et al., Physical Review B 96, 245205, 2017), so hole barriers are probably too low. So these values are this method's, and aren't known to be a real contact's.", "properties": {}}, "notes": ["every interface is clean and at 0 K; the search lets the outer 3 to 4 Å of each crystal mix, which for a reactive metal can take up most or all of the contact, as that may be only 11 Å thick", "the search is short and can miss the lowest arrangement, and the barriers have no image lowering or band bending", "the k-mesh is shifted to leave out the zone's centre, so states at a band's very edge aren't sampled; a negative barrier means that the Fermi level lies in the band, and its size is rough", "in choosing the cells, any more or less O than a stoichiometric face has was priced at whichever end of the semiconductor's range of chemical potentials favours it least"], "caution": "Some of these results are doubtful; see the notes after them.", "electron_barrier_eV": 0.25, "hole_barrier_eV": 3.94, "hse06_band_gap_eV": 4.19, "interface_energy_J_per_m2": 0.9, "interface_energy_with_no_reservoir_J_per_m2": 0.9, "values_are": "means over the cells", "cells_without_a_result": 0, "barrier_standard_error_eV": 0.16, "barrier_standard_error_is": "from the 0.27 eV by which such a contact's cells usually scatter", "chemical_potentials_against_the_elements_eV": {"Ga": -2.61, "O": -1.74, "In": 0.0}, "cells": [{"contact_face": "(101)", "contact_strains_percent": [2.4, 1.9], "area_angstrom2": 70.6, "formula": "Ga64In43O96", "electron_barrier_eV": 0.24, "hole_barrier_eV": 3.94, "interface_energy_J_per_m2": 0.92, "k_mesh": [4, 2, 1], "largest_force_eV_per_angstrom": 0.075, "relaxation_settled": true, "thickest_mixed_layer_angstrom": 0.0, "contact_atoms": 43, "contact_atoms_over_3.6_angstrom_from_the_semiconductors": 29, "structure_from_the_learned_potential": {"lattice_angstrom": [[-6.077, 0.0, 0.0], [-3.038, -11.616, 0.0], [0.463, -3.828, 41.285]], "species": ["In", "In", "In", "In", "In", "In", "In", "In", "In", "In", "In", "In", "In", "In", "O", "O", "O", "O", "O", "O", "O", "O", "Ga", "Ga", "Ga", "Ga", "Ga", "Ga", "Ga", "Ga", "O", "O", "O", "O", "O", "O", "O", "O", "Ga", "Ga", "Ga", "Ga", "Ga", "Ga", "Ga", "Ga", "O", "O", "O", "O", "O", "O", "O", "O", "O", "O", "O", "O", "O", "O", "O", "O", "Ga", "Ga", "Ga", "Ga", "Ga", "Ga", "Ga", "Ga", "O", "O", "O", "O", "O", "O", "O", "O", "Ga", "Ga", "Ga", "Ga", "Ga", "Ga", "Ga", "Ga", "O", "O", "O", "O", "O", "O", "O", "O", "O", "O", "O", "O", "O", "O", "O", "O", "Ga", "Ga", "Ga", "Ga", "Ga", "Ga", "Ga", "Ga", "O", "O", "O", "O", "O", "O", "O", "O", "Ga", "Ga", "Ga", "Ga", "Ga", "Ga", "Ga", "Ga", "O", "O", "O", "O", "O", "O", "O", "O", "O", "O", "O", "O", "O", "O", "O", "O", "Ga", "Ga", "Ga", "Ga", "Ga", "Ga", "Ga", "Ga", "O", "O", "O", "O", "O", "O", "O", "O", "Ga", "Ga", "Ga", "Ga", "Ga", "Ga", "Ga", "Ga", "O", "O", "O", "O", "O", "O", "O", "O", "In", "In", "In", "In", "In", "In", "In", "In", "In", "In", "In", "In", "In", "In", "In", "In", "In", "In", "In", "In", "In", "In", "In", "In", "In", "In", "In", "In", "In"], "cartesian_positions_angstrom": [[-3.965, -6.384, -16.736], [-0.924, -4.96, -16.776], [-1.093, -1.648, -16.728], [-4.052, -3.124, -16.639], [-7.259, -11.442, -16.627], [-7.216, -8.222, -16.613], [-4.395, -9.92, -16.654], [-4.821, -7.735, -14.129], [-2.743, -10.086, -14.073], [-7.617, -4.128, -13.881], [-4.508, -1.362, -13.861], [-4.586, -4.559, -13.767], [-1.525, -1.032, -13.686], [-7.773, -7.154, -13.614], [-7.602, -7.394, -11.065], [-1.511, -4.129, -11.046], [-4.55, -4.149, -11.06], [-4.562, -9.954, -11.025], [-7.597, -9.933, -11.02], [-1.51, -1.581, -11.043], [-4.55, -1.599, -11.022], [-4.567, -7.422, -11.009], [-6.068, -2.869, -10.74], [-3.059, -8.702, -10.734], [-3.033, -2.868, -10.739], [-6.072, -8.702, -10.731], [-7.591, -11.566, -10.087], [-1.518, -5.763, -10.092], [-4.557, -5.786, -10.091], [-4.554, -11.567, -10.073], [-6.078, -5.746, -9.063], [-3.031, -11.568, -9.052], [-3.035, -5.747, -9.064], [-6.076, -11.57, -9.052], [-6.073, -2.898, -8.869], [-3.038, -8.701, -8.858], [-3.034, -2.898, -8.868], [-6.084, -8.702, -8.856], [-4.56, -8.672, -7.811], [-4.554, -2.864, -7.813], [-1.515, -2.864, -7.812], [-7.6, -8.674, -7.804], [-6.078, -5.847, -7.057], [-6.074, -0.042, -7.054], [-3.038, -5.847, -7.057], [-3.037, -0.042, -7.053], [-4.558, -7.043, -7.015], [-4.555, -1.242, -7.005], [-1.516, -1.241, -7.009], [-7.596, -7.045, -7.008], [-4.557, -10.274, -6.904], [-4.556, -4.464, -6.906], [-7.595, -10.276, -6.9], [-1.517, -4.464, -6.905], [-3.038, -11.462, -5.074], [-6.075, -11.462, -5.074], [-6.076, -5.653, -5.075], [-3.038, -5.653, -5.074], [-3.038, -8.846, -4.931], [-6.076, -8.846, -4.931], [-6.076, -3.038, -4.931], [-3.038, -3.038, -4.931], [-7.596, -10.055, -4.864], [-4.557, -10.055, -4.864], [-4.557, -4.247, -4.864], [-1.519, -4.247, -4.864], [-6.076, -1.428, -4.054], [-3.038, -1.428, -4.054], [-6.076, -7.236, -4.054], [-3.038, -7.236, -4.054], [-4.557, -1.385, -3.02], [-1.519, -1.385, -3.02], [-4.557, -7.193, -3.02], [-7.596, -7.193, -3.02], [-7.596, -10.19, -2.931], [-4.557, -10.19, -2.931], [-4.557, -4.382, -2.931], [-1.519, -4.382, -2.931], [-6.076, -10.147, -1.897], [-3.038, -10.147, -1.897], [-3.038, -4.339, -1.897], [-6.076, -4.339, -1.897], [-4.557, -1.52, -1.087], [-1.519, -1.52, -1.087], [-4.557, -7.328, -1.087], [-7.596, -7.328, -1.087], [-3.038, -2.729, -1.02], [-6.076, -2.729, -1.02], [-3.038, -8.537, -1.02], [-6.076, -8.537, -1.02], [-3.038, -0.118, -0.913], [-6.076, -0.118, -0.913], [-3.038, -5.926, -0.913], [-6.076, -5.926, -0.913], [-4.557, -1.303, 0.913], [-1.519, -1.303, 0.913], [-4.557, -7.111, 0.913], [-7.596, -7.111, 0.913], [-7.596, -10.308, 1.02], [-4.557, -10.308, 1.02], [-4.557, -4.5, 1.02], [-1.519, -4.5, 1.02], [-6.076, -11.517, 1.087], [-3.038, -11.517, 1.087], [-3.038, -5.709, 1.087], [-6.076, -5.709, 1.087], [-4.557, -2.89, 1.897], [-1.519, -2.89, 1.897], [-4.557, -8.698, 1.897], [-7.596, -8.698, 1.897], [-3.038, -2.847, 2.931], [-6.076, -2.847, 2.931], [-3.038, -8.655, 2.931], [-6.076, -8.655, 2.931], [-3.038, -0.036, 3.02], [-6.076, -0.036, 3.02], [-3.038, -5.844, 3.02], [-6.076, -5.844, 3.02], [-4.557, -11.61, 4.054], [-7.596, -11.61, 4.054], [-1.519, -5.802, 4.054], [-4.557, -5.802, 4.054], [-3.038, -2.982, 4.864], [-6.076, -2.982, 4.864], [-3.038, -8.79, 4.864], [-6.076, -8.79, 4.864], [-1.519, -4.192, 4.931], [-4.557, -4.192, 4.931], [-7.596, -10.0, 4.931], [-4.557, -10.0, 4.931], [-1.519, -1.575, 5.079], [-4.557, -1.574, 5.079], [-7.596, -7.382, 5.08], [-4.557, -7.382, 5.079], [-6.076, -2.767, 6.904], [-3.038, -8.571, 6.906], [-3.038, -2.768, 6.906], [-6.076, -8.571, 6.905], [-3.038, -5.994, 7.036], [-6.077, -0.186, 7.023], [-6.077, -5.991, 7.028], [-3.039, -0.187, 7.026], [-1.519, -1.384, 7.055], [-4.559, -7.19, 7.059], [-4.559, -1.384, 7.055], [-7.595, -7.19, 7.059], [-3.038, -10.171, 7.813], [-6.076, -10.17, 7.813], [-3.036, -4.362, 7.822], [-6.075, -4.361, 7.821], [-7.595, -10.128, 8.864], [-4.557, -10.129, 8.864], [-1.517, -4.327, 8.878], [-4.556, -4.327, 8.878], [-4.564, -7.302, 9.07], [-1.519, -1.505, 9.055], [-4.56, -1.506, 9.055], [-7.594, -7.302, 9.07], [-3.04, -1.463, 10.075], [-6.078, -7.287, 10.106], [-3.041, -7.266, 10.09], [-6.078, -1.472, 10.086], [-4.56, -10.204, 10.736], [-7.598, -10.204, 10.736], [-1.519, -4.378, 10.751], [-4.556, -4.377, 10.751], [-3.038, -5.622, 11.007], [-3.039, -11.442, 10.99], [-6.078, -11.447, 10.991], [-6.075, -5.646, 11.043], [-6.078, -3.097, 11.063], [-3.044, -8.895, 11.075], [-6.082, -8.914, 11.079], [-3.039, -3.074, 11.088], [-3.003, -2.612, 13.629], [-6.008, -5.877, 13.836], [-4.575, 0.058, 14.165], [-3.049, -8.611, 13.634], [-6.094, -8.841, 13.721], [-6.05, -2.839, 13.79], [-2.97, -5.58, 14.223], [-4.521, -11.505, 14.245], [-3.088, -3.687, 16.816], [-3.048, -10.361, 16.845], [-6.132, -2.137, 16.844], [-6.111, -5.378, 16.88], [-6.142, -8.669, 16.845], [-3.11, -7.176, 16.868], [-3.097, -0.437, 16.914], [-1.262, -3.74, 19.437], [-4.272, -5.372, 19.411], [-7.342, -7.034, 19.429], [-4.344, -8.714, 19.469], [-7.305, -10.378, 19.453], [-1.168, -0.408, 19.403], [-4.309, -2.082, 19.448], [-5.538, -3.745, 22.045], [-2.495, -5.394, 22.002], [-5.47, -7.045, 22.001], [-2.427, -8.699, 21.971], [-5.473, -10.447, 22.011], [-5.545, -0.47, 22.076], [-2.51, -2.083, 21.984]]}, "structure_relaxed_in_r2scan": {"lattice_angstrom": [[-6.077, 0.0, 0.0], [-3.038, -11.616, 0.0], [0.629, -3.862, 41.237]], "species": ["In", "In", "In", "In", "In", "In", "In", "In", "In", "In", "In", "In", "In", "In", "O", "O", "O", "O", "O", "O", "O", "O", "Ga", "Ga", "Ga", "Ga", "Ga", "Ga", "Ga", "Ga", "O", "O", "O", "O", "O", "O", "O", "O", "Ga", "Ga", "Ga", "Ga", "Ga", "Ga", "Ga", "Ga", "O", "O", "O", "O", "O", "O", "O", "O", "O", "O", "O", "O", "O", "O", "O", "O", "Ga", "Ga", "Ga", "Ga", "Ga", "Ga", "Ga", "Ga", "O", "O", "O", "O", "O", "O", "O", "O", "Ga", "Ga", "Ga", "Ga", "Ga", "Ga", "Ga", "Ga", "O", "O", "O", "O", "O", "O", "O", "O", "O", "O", "O", "O", "O", "O", "O", "O", "Ga", "Ga", "Ga", "Ga", "Ga", "Ga", "Ga", "Ga", "O", "O", "O", "O", "O", "O", "O", "O", "Ga", "Ga", "Ga", "Ga", "Ga", "Ga", "Ga", "Ga", "O", "O", "O", "O", "O", "O", "O", "O", "O", "O", "O", "O", "O", "O", "O", "O", "Ga", "Ga", "Ga", "Ga", "Ga", "Ga", "Ga", "Ga", "O", "O", "O", "O", "O", "O", "O", "O", "Ga", "Ga", "Ga", "Ga", "Ga", "Ga", "Ga", "Ga", "O", "O", "O", "O", "O", "O", "O", "O", "In", "In", "In", "In", "In", "In", "In", "In", "In", "In", "In", "In", "In", "In", "In", "In", "In", "In", "In", "In", "In", "In", "In", "In", "In", "In", "In", "In", "In"], "cartesian_positions_angstrom": [[-3.962, -6.401, -16.695], [-0.905, -4.88, -16.754], [-1.016, -1.595, -16.68], [-3.966, -3.146, -16.673], [-7.251, -11.392, -16.586], [-7.303, -8.14, -16.645], [-4.392, -9.871, -16.687], [-5.026, -7.956, -14.255], [-2.778, -10.111, -14.035], [-7.677, -4.015, -13.944], [-4.573, -1.558, -14.084], [-4.675, -4.814, -13.968], [-1.586, -1.011, -13.693], [-7.893, -7.05, -13.699], [-7.589, -7.396, -10.99], [-1.504, -4.128, -10.979], [-4.542, -4.144, -10.983], [-4.557, -9.948, -10.969], [-7.583, -9.936, -10.969], [-1.501, -1.588, -10.982], [-4.543, -1.606, -10.958], [-4.552, -7.418, -10.948], [-6.054, -2.876, -10.739], [-3.041, -8.693, -10.752], [-3.029, -2.874, -10.74], [-6.063, -8.689, -10.742], [-7.584, -11.572, -10.075], [-1.51, -5.764, -10.066], [-4.548, -5.778, -10.068], [-4.548, -11.568, -10.058], [-6.07, -5.751, -9.01], [-3.025, -11.566, -9.01], [-3.028, -5.75, -9.01], [-6.07, -11.569, -9.008], [-6.067, -2.892, -8.836], [-3.031, -8.698, -8.84], [-3.025, -2.892, -8.836], [-6.075, -8.696, -8.834], [-4.552, -8.67, -7.816], [-4.546, -2.863, -7.812], [-1.508, -2.864, -7.808], [-7.593, -8.672, -7.81], [-6.071, -5.858, -7.057], [-6.069, -0.048, -7.057], [-3.033, -5.857, -7.057], [-3.032, -0.049, -7.056], [-4.551, -7.058, -6.956], [-4.55, -1.251, -6.952], [-1.511, -1.25, -6.953], [-7.591, -7.058, -6.952], [-4.552, -10.272, -6.868], [-4.552, -4.464, -6.866], [-7.592, -10.273, -6.865], [-1.513, -4.465, -6.865], [-3.036, -11.453, -5.037], [-6.074, -11.453, -5.037], [-6.074, -5.645, -5.038], [-3.037, -5.645, -5.037], [-3.038, -8.846, -4.931], [-6.076, -8.846, -4.931], [-6.076, -3.038, -4.931], [-3.038, -3.038, -4.931], [-7.596, -10.055, -4.864], [-4.557, -10.055, -4.864], [-4.557, -4.247, -4.864], [-1.519, -4.247, -4.864], [-6.076, -1.428, -4.054], [-3.038, -1.428, -4.054], [-6.076, -7.236, -4.054], [-3.038, -7.236, -4.054], [-4.557, -1.385, -3.02], [-1.519, -1.385, -3.02], [-4.557, -7.193, -3.02], [-7.596, -7.193, -3.02], [-7.596, -10.19, -2.931], [-4.557, -10.19, -2.931], [-4.557, -4.382, -2.931], [-1.519, -4.382, -2.931], [-6.076, -10.147, -1.897], [-3.038, -10.147, -1.897], [-3.038, -4.339, -1.897], [-6.076, -4.339, -1.897], [-4.557, -1.52, -1.087], [-1.519, -1.52, -1.087], [-4.557, -7.328, -1.087], [-7.596, -7.328, -1.087], [-3.038, -2.729, -1.02], [-6.076, -2.729, -1.02], [-3.038, -8.537, -1.02], [-6.076, -8.537, -1.02], [-3.038, -0.118, -0.913], [-6.076, -0.118, -0.913], [-3.038, -5.926, -0.913], [-6.076, -5.926, -0.913], [-4.557, -1.303, 0.913], [-1.519, -1.303, 0.913], [-4.557, -7.111, 0.913], [-7.596, -7.111, 0.913], [-7.596, -10.308, 1.02], [-4.557, -10.308, 1.02], [-4.557, -4.5, 1.02], [-1.519, -4.5, 1.02], [-6.076, -11.517, 1.087], [-3.038, -11.517, 1.087], [-3.038, -5.709, 1.087], [-6.076, -5.709, 1.087], [-4.557, -2.89, 1.897], [-1.519, -2.89, 1.897], [-4.557, -8.698, 1.897], [-7.596, -8.698, 1.897], [-3.038, -2.847, 2.931], [-6.076, -2.847, 2.931], [-3.038, -8.655, 2.931], [-6.076, -8.655, 2.931], [-3.038, -0.036, 3.02], [-6.076, -0.036, 3.02], [-3.038, -5.844, 3.02], [-6.076, -5.844, 3.02], [-4.557, -11.61, 4.054], [-7.596, -11.61, 4.054], [-1.519, -5.802, 4.054], [-4.557, -5.802, 4.054], [-3.038, -2.982, 4.864], [-6.076, -2.982, 4.864], [-3.038, -8.79, 4.864], [-6.076, -8.79, 4.864], [-1.519, -4.192, 4.931], [-4.557, -4.192, 4.931], [-7.596, -10.0, 4.931], [-4.557, -10.0, 4.931], [-1.519, -1.583, 5.038], [-4.558, -1.583, 5.038], [-7.596, -7.391, 5.04], [-4.558, -7.391, 5.04], [-6.076, -2.77, 6.865], [-3.04, -8.575, 6.869], [-3.038, -2.771, 6.866], [-6.078, -8.576, 6.869], [-3.039, -5.984, 6.964], [-6.078, -0.173, 6.96], [-6.077, -5.983, 6.964], [-3.039, -0.174, 6.959], [-1.52, -1.376, 7.056], [-4.558, -7.186, 7.064], [-4.558, -1.375, 7.056], [-7.597, -7.186, 7.064], [-3.044, -10.175, 7.819], [-6.079, -10.177, 7.818], [-3.037, -4.369, 7.817], [-6.074, -4.367, 7.815], [-7.599, -10.138, 8.839], [-4.562, -10.138, 8.845], [-1.516, -4.337, 8.845], [-4.556, -4.337, 8.846], [-4.562, -7.289, 9.023], [-1.519, -1.495, 9.005], [-4.558, -1.496, 9.004], [-7.599, -7.287, 9.022], [-3.039, -1.461, 10.058], [-6.081, -7.282, 10.078], [-3.042, -7.28, 10.084], [-6.077, -1.472, 10.061], [-4.557, -10.185, 10.758], [-7.61, -10.191, 10.746], [-1.52, -4.367, 10.748], [-4.551, -4.365, 10.75], [-3.038, -5.623, 10.957], [-3.04, -11.451, 10.942], [-6.083, -11.44, 10.935], [-6.076, -5.642, 10.993], [-6.072, -3.1, 10.99], [-3.043, -8.912, 10.996], [-6.089, -8.904, 11.02], [-3.033, -3.079, 11.014], [-2.871, -2.527, 13.757], [-6.045, -5.958, 13.772], [-4.628, 0.036, 14.246], [-3.212, -8.595, 14.124], [-6.281, -8.926, 13.73], [-5.923, -2.895, 13.902], [-2.994, -5.515, 14.141], [-4.538, -11.456, 14.016], [-3.074, -3.732, 16.776], [-3.105, -10.412, 16.833], [-6.131, -2.148, 16.842], [-6.15, -5.389, 16.795], [-6.188, -8.665, 16.83], [-3.157, -7.056, 16.934], [-3.026, -0.412, 16.835], [-1.337, -3.767, 19.394], [-4.402, -5.36, 19.378], [-7.371, -7.02, 19.432], [-4.391, -8.743, 19.408], [-7.353, -10.394, 19.382], [-1.252, -0.456, 19.414], [-4.341, -2.078, 19.363], [-5.463, -3.716, 22.046], [-2.388, -5.341, 22.021], [-5.317, -7.056, 22.005], [-2.288, -8.692, 21.971], [-5.351, -10.404, 22.017], [-5.465, -0.452, 22.059], [-2.476, -2.089, 21.983]]}}, {"contact_face": "(101)", "contact_strains_percent": [-2.6, -6.3], "area_angstrom2": 35.3, "formula": "Ga32In20O48", "electron_barrier_eV": 0.15, "hole_barrier_eV": 4.04, "interface_energy_J_per_m2": 0.9, "k_mesh": [6, 4, 1], "largest_force_eV_per_angstrom": 0.101, "relaxation_settled": true, "thickest_mixed_layer_angstrom": 0.0, "contact_atoms": 20, "contact_atoms_over_3.6_angstrom_from_the_semiconductors": 16, "structure_from_the_learned_potential": {"lattice_angstrom": [[0.0, 5.808, 0.0], [-6.077, 0.0, 0.0], [-3.06, 0.375, 39.708]], "species": ["In", "In", "In", "In", "In", "In", "In", "In", "O", "O", "O", "O", "Ga", "Ga", "Ga", "Ga", "O", "O", "O", "O", "Ga", "Ga", "Ga", "Ga", "O", "O", "O", "O", "O", "O", "O", "O", "Ga", "Ga", "Ga", "Ga", "O", "O", "O", "O", "Ga", "Ga", "Ga", "Ga", "O", "O", "O", "O", "O", "O", "O", "O", "Ga", "Ga", "Ga", "Ga", "O", "O", "O", "O", "Ga", "Ga", "Ga", "Ga", "O", "O", "O", "O", "O", "O", "O", "O", "Ga", "Ga", "Ga", "Ga", "O", "O", "O", "O", "Ga", "Ga", "Ga", "Ga", "O", "O", "O", "O", "In", "In", "In", "In", "In", "In", "In", "In", "In", "In", "In", "In"], "cartesian_positions_angstrom": [[-6.052, 5.28, -17.188], [-3.014, 5.28, -17.188], [-1.496, 2.309, -16.715], [-4.534, 2.309, -16.715], [-6.066, 4.249, -14.253], [-3.028, 4.249, -14.253], [-1.519, 1.34, -13.641], [-4.558, 1.34, -13.64], [-4.556, 1.667, -11.09], [-1.518, 1.667, -11.09], [-1.52, 4.213, -10.99], [-4.558, 4.213, -10.99], [-3.039, 2.978, -10.744], [-6.078, 2.978, -10.744], [-1.518, 0.05, -10.085], [-4.556, 0.05, -10.085], [0.002, 0.08, -9.06], [-3.037, 0.08, -9.06], [-6.076, 2.894, -8.872], [-3.038, 2.894, -8.872], [-1.519, 2.94, -7.818], [-4.557, 2.94, -7.818], [0.0, 5.77, -7.057], [-3.038, 5.77, -7.057], [-1.518, 4.572, -7.03], [-4.556, 4.572, -7.03], [-1.518, 1.344, -6.904], [-4.556, 1.344, -6.904], [-3.038, 0.152, -5.077], [0.001, 0.152, -5.078], [-3.038, 2.77, -4.931], [0.0, 2.77, -4.931], [-1.519, 1.561, -4.864], [-4.557, 1.561, -4.864], [-3.038, 4.38, -4.054], [0.0, 4.38, -4.054], [-1.519, 4.423, -3.02], [-4.557, 4.423, -3.02], [-1.519, 1.426, -2.931], [-4.557, 1.426, -2.931], [0.0, 1.469, -1.897], [-3.038, 1.469, -1.897], [-1.519, 4.288, -1.087], [-4.557, 4.288, -1.087], [0.0, 3.079, -1.02], [-3.038, 3.079, -1.02], [0.0, 5.69, -0.913], [-3.038, 5.69, -0.913], [-1.519, 4.504, 0.913], [-4.557, 4.504, 0.913], [-1.519, 1.308, 1.02], [-4.557, 1.308, 1.02], [0.0, 0.099, 1.087], [-3.038, 0.099, 1.087], [-1.519, 2.918, 1.897], [-4.557, 2.918, 1.897], [0.0, 2.961, 2.931], [-3.038, 2.961, 2.931], [0.0, 5.772, 3.02], [-3.038, 5.772, 3.02], [-4.557, 0.006, 4.054], [-1.519, 0.006, 4.054], [0.0, 2.826, 4.864], [-3.038, 2.826, 4.864], [-4.557, 1.616, 4.931], [-1.519, 1.616, 4.931], [-4.557, 4.235, 5.08], [-1.519, 4.235, 5.08], [0.0, 3.042, 6.904], [-3.038, 3.042, 6.904], [-6.077, 5.621, 7.035], [-3.039, 5.622, 7.034], [-1.52, 4.424, 7.058], [-4.558, 4.424, 7.058], [-6.076, 1.446, 7.819], [-3.038, 1.446, 7.819], [-4.557, 1.489, 8.873], [-1.519, 1.489, 8.873], [-1.521, 4.3, 9.062], [-4.559, 4.3, 9.062], [-3.04, 4.335, 10.087], [-0.002, 4.335, 10.087], [-1.52, 1.407, 10.745], [-4.558, 1.407, 10.745], [-3.038, 0.17, 10.993], [-6.076, 0.171, 10.993], [-3.041, 2.718, 11.093], [-6.08, 2.717, 11.092], [-3.039, 3.062, 13.635], [-0.001, 3.062, 13.635], [-4.552, 0.152, 14.238], [-1.514, 0.152, 14.238], [-3.032, 2.061, 16.715], [-6.07, 2.061, 16.715], [-4.554, 4.892, 17.171], [-1.516, 4.892, 17.171], [-6.069, 0.921, 19.612], [-1.512, 3.766, 20.078], [-3.03, 0.921, 19.612], [-4.55, 3.766, 20.078]]}, "structure_relaxed_in_r2scan": {"lattice_angstrom": [[0.0, 5.808, 0.0], [-6.077, 0.0, 0.0], [-3.041, 1.436, 39.662]], "species": ["In", "In", "In", "In", "In", "In", "In", "In", "O", "O", "O", "O", "Ga", "Ga", "Ga", "Ga", "O", "O", "O", "O", "Ga", "Ga", "Ga", "Ga", "O", "O", "O", "O", "O", "O", "O", "O", "Ga", "Ga", "Ga", "Ga", "O", "O", "O", "O", "Ga", "Ga", "Ga", "Ga", "O", "O", "O", "O", "O", "O", "O", "O", "Ga", "Ga", "Ga", "Ga", "O", "O", "O", "O", "Ga", "Ga", "Ga", "Ga", "O", "O", "O", "O", "O", "O", "O", "O", "Ga", "Ga", "Ga", "Ga", "O", "O", "O", "O", "Ga", "Ga", "Ga", "Ga", "O", "O", "O", "O", "In", "In", "In", "In", "In", "In", "In", "In", "In", "In", "In", "In"], "cartesian_positions_angstrom": [[-6.071, 4.906, -17.187], [-3.033, 4.906, -17.187], [-1.514, 2.024, -16.592], [-4.552, 2.024, -16.592], [-6.074, 3.978, -14.247], [-3.036, 3.978, -14.247], [-1.521, 1.208, -13.629], [-4.559, 1.208, -13.629], [-4.557, 1.683, -10.995], [-1.519, 1.683, -10.995], [-1.519, 4.23, -10.932], [-4.557, 4.23, -10.932], [-3.038, 2.984, -10.766], [-6.076, 2.984, -10.766], [-1.519, 0.06, -10.052], [-4.557, 0.06, -10.053], [0.0, 0.08, -9.004], [-3.038, 0.08, -9.004], [-6.076, 2.912, -8.852], [-3.038, 2.912, -8.852], [-1.518, 2.945, -7.825], [-4.557, 2.945, -7.825], [0.001, 5.762, -7.054], [-3.037, 5.762, -7.054], [-1.518, 4.559, -6.966], [-4.556, 4.559, -6.966], [-1.518, 1.347, -6.87], [-4.556, 1.347, -6.87], [-3.038, 0.163, -5.04], [-0.0, 0.163, -5.04], [-3.038, 2.77, -4.931], [0.0, 2.77, -4.931], [-1.519, 1.561, -4.864], [-4.557, 1.561, -4.864], [-3.038, 4.38, -4.054], [0.0, 4.38, -4.054], [-1.519, 4.423, -3.02], [-4.557, 4.423, -3.02], [-1.519, 1.426, -2.931], [-4.557, 1.426, -2.931], [0.0, 1.469, -1.897], [-3.038, 1.469, -1.897], [-1.519, 4.288, -1.087], [-4.557, 4.288, -1.087], [0.0, 3.079, -1.02], [-3.038, 3.079, -1.02], [0.0, 5.69, -0.913], [-3.038, 5.69, -0.913], [-1.519, 4.504, 0.913], [-4.557, 4.504, 0.913], [-1.519, 1.308, 1.02], [-4.557, 1.308, 1.02], [0.0, 0.099, 1.087], [-3.038, 0.099, 1.087], [-1.519, 2.918, 1.897], [-4.557, 2.918, 1.897], [0.0, 2.961, 2.931], [-3.038, 2.961, 2.931], [0.0, 5.772, 3.02], [-3.038, 5.772, 3.02], [-4.557, 0.006, 4.054], [-1.519, 0.006, 4.054], [0.0, 2.826, 4.864], [-3.038, 2.826, 4.864], [-4.557, 1.616, 4.931], [-1.519, 1.616, 4.931], [-4.557, 4.224, 5.04], [-1.519, 4.224, 5.04], [-0.0, 3.038, 6.87], [-3.038, 3.037, 6.87], [-6.077, 5.632, 6.967], [-3.038, 5.632, 6.967], [-1.519, 4.43, 7.054], [-4.557, 4.43, 7.054], [-6.076, 1.439, 7.824], [-3.038, 1.439, 7.823], [-4.557, 1.469, 8.851], [-1.519, 1.469, 8.851], [-1.519, 4.3, 9.004], [-4.557, 4.3, 9.004], [-3.038, 4.317, 10.053], [0.0, 4.317, 10.053], [-1.519, 1.392, 10.763], [-4.557, 1.392, 10.763], [-3.038, 0.148, 10.931], [-6.076, 0.148, 10.931], [-3.038, 2.694, 10.994], [-6.076, 2.693, 10.994], [-3.039, 3.103, 13.637], [-0.0, 3.103, 13.637], [-4.556, 0.33, 14.267], [-1.518, 0.33, 14.268], [-3.036, 2.225, 16.599], [-6.075, 2.225, 16.599], [-4.556, 5.193, 17.219], [-1.518, 5.193, 17.219], [-6.075, 1.353, 19.501], [-1.517, 4.309, 20.189], [-3.036, 1.353, 19.501], [-4.556, 4.309, 20.189]]}}, {"contact_face": "(101)", "contact_strains_percent": [-2.6, -6.3], "area_angstrom2": 35.3, "formula": "Ga32In20O48", "electron_barrier_eV": 0.36, "hole_barrier_eV": 3.83, "interface_energy_J_per_m2": 0.89, "k_mesh": [6, 4, 1], "largest_force_eV_per_angstrom": 0.079, "relaxation_settled": true, "thickest_mixed_layer_angstrom": 0.0, "contact_atoms": 20, "contact_atoms_over_3.6_angstrom_from_the_semiconductors": 12, "structure_from_the_learned_potential": {"lattice_angstrom": [[0.0, 5.808, 0.0], [-6.077, 0.0, 0.0], [-1.196, -1.107, 39.668]], "species": ["In", "In", "In", "In", "In", "In", "In", "In", "O", "O", "O", "O", "Ga", "Ga", "Ga", "Ga", "O", "O", "O", "O", "Ga", "Ga", "Ga", "Ga", "O", "O", "O", "O", "O", "O", "O", "O", "Ga", "Ga", "Ga", "Ga", "O", "O", "O", "O", "Ga", "Ga", "Ga", "Ga", "O", "O", "O", "O", "O", "O", "O", "O", "Ga", "Ga", "Ga", "Ga", "O", "O", "O", "O", "Ga", "Ga", "Ga", "Ga", "O", "O", "O", "O", "O", "O", "O", "O", "Ga", "Ga", "Ga", "Ga", "O", "O", "O", "O", "Ga", "Ga", "Ga", "Ga", "O", "O", "O", "O", "In", "In", "In", "In", "In", "In", "In", "In", "In", "In", "In", "In"], "cartesian_positions_angstrom": [[-0.9, 5.57, -16.943], [-3.938, 5.571, -16.94], [-2.41, 2.586, -16.955], [-5.449, 2.587, -16.954], [-5.453, 4.276, -14.239], [-2.415, 4.272, -14.239], [-1.459, 1.367, -13.695], [-4.497, 1.37, -13.696], [-4.554, 1.671, -11.086], [-1.516, 1.671, -11.085], [-1.522, 4.215, -10.997], [-4.561, 4.215, -10.998], [-0.002, 2.975, -10.739], [-3.04, 2.975, -10.738], [-1.519, 0.051, -10.088], [-4.557, 0.052, -10.088], [-6.076, 0.079, -9.061], [-3.038, 0.08, -9.061], [-6.075, 2.898, -8.868], [-3.037, 2.898, -8.867], [-1.519, 2.942, -7.814], [-4.557, 2.942, -7.814], [-3.038, 5.772, -7.058], [-0.0, 5.772, -7.058], [-4.557, 4.573, -7.027], [-1.519, 4.572, -7.027], [-4.557, 1.343, -6.903], [-1.518, 1.344, -6.902], [-3.038, 0.153, -5.078], [0.0, 0.153, -5.078], [-3.038, 2.77, -4.931], [0.0, 2.77, -4.931], [-1.519, 1.561, -4.864], [-4.557, 1.561, -4.864], [-3.038, 4.38, -4.054], [0.0, 4.38, -4.054], [-1.519, 4.423, -3.02], [-4.557, 4.423, -3.02], [-1.519, 1.426, -2.931], [-4.557, 1.426, -2.931], [0.0, 1.469, -1.897], [-3.038, 1.469, -1.897], [-1.519, 4.288, -1.087], [-4.557, 4.288, -1.087], [0.0, 3.079, -1.02], [-3.038, 3.079, -1.02], [0.0, 5.69, -0.913], [-3.038, 5.69, -0.913], [-1.519, 4.504, 0.913], [-4.557, 4.504, 0.913], [-1.519, 1.308, 1.02], [-4.557, 1.308, 1.02], [0.0, 0.099, 1.087], [-3.038, 0.099, 1.087], [-1.519, 2.918, 1.897], [-4.557, 2.918, 1.897], [0.0, 2.961, 2.931], [-3.038, 2.961, 2.931], [0.0, 5.772, 3.02], [-3.038, 5.772, 3.02], [-4.557, 0.006, 4.054], [-1.519, 0.006, 4.054], [0.0, 2.826, 4.864], [-3.038, 2.826, 4.864], [-4.557, 1.616, 4.931], [-1.519, 1.616, 4.931], [-4.557, 4.235, 5.08], [-1.518, 4.235, 5.079], [0.002, 3.041, 6.904], [-3.039, 3.04, 6.904], [-3.038, 5.62, 7.031], [-0.001, 5.62, 7.031], [-4.558, 4.424, 7.06], [-1.52, 4.422, 7.059], [-3.036, 1.444, 7.817], [0.002, 1.444, 7.817], [-4.556, 1.486, 8.87], [-1.517, 1.485, 8.87], [-4.557, 4.304, 9.063], [-1.518, 4.304, 9.063], [0.001, 4.339, 10.09], [-3.038, 4.338, 10.09], [-1.517, 1.414, 10.742], [-4.554, 1.415, 10.742], [-3.034, 0.173, 11.0], [0.005, 0.175, 10.999], [-0.003, 2.717, 11.085], [-3.04, 2.718, 11.086], [-3.073, 3.08, 13.691], [-0.035, 3.08, 13.69], [-2.087, 0.185, 14.259], [-5.126, 0.185, 14.26], [-2.11, 1.812, 17.021], [-5.148, 1.812, 17.025], [-3.61, 4.642, 16.87], [-0.572, 4.642, 16.87], [-3.637, -0.131, 19.776], [-2.113, 2.765, 20.008], [-0.599, -0.131, 19.777], [-5.151, 2.766, 20.012]]}, "structure_relaxed_in_r2scan": {"lattice_angstrom": [[0.0, 5.808, 0.0], [-6.077, 0.0, 0.0], [-1.12, -2.72, 39.822]], "species": ["In", "In", "In", "In", "In", "In", "In", "In", "O", "O", "O", "O", "Ga", "Ga", "Ga", "Ga", "O", "O", "O", "O", "Ga", "Ga", "Ga", "Ga", "O", "O", "O", "O", "O", "O", "O", "O", "Ga", "Ga", "Ga", "Ga", "O", "O", "O", "O", "Ga", "Ga", "Ga", "Ga", "O", "O", "O", "O", "O", "O", "O", "O", "Ga", "Ga", "Ga", "Ga", "O", "O", "O", "O", "Ga", "Ga", "Ga", "Ga", "O", "O", "O", "O", "O", "O", "O", "O", "Ga", "Ga", "Ga", "Ga", "O", "O", "O", "O", "Ga", "Ga", "Ga", "Ga", "O", "O", "O", "O", "In", "In", "In", "In", "In", "In", "In", "In", "In", "In", "In", "In"], "cartesian_positions_angstrom": [[-1.04, 5.16, -16.943], [-4.08, 5.171, -16.909], [-2.292, 2.255, -16.887], [-5.328, 2.255, -16.879], [-5.838, 3.994, -14.198], [-2.798, 3.993, -14.194], [-1.174, 1.089, -14.074], [-4.214, 1.106, -14.018], [-4.548, 1.698, -10.988], [-1.511, 1.7, -10.985], [-1.514, 4.228, -10.934], [-4.553, 4.227, -10.933], [0.006, 2.97, -10.737], [-3.032, 2.97, -10.736], [-1.514, 0.069, -10.069], [-4.552, 0.068, -10.068], [-6.072, 0.08, -9.01], [-3.033, 0.08, -9.01], [-6.073, 2.922, -8.831], [-3.035, 2.922, -8.83], [-1.516, 2.952, -7.81], [-4.554, 2.952, -7.809], [-3.036, 5.768, -7.06], [0.002, 5.768, -7.06], [-4.555, 4.567, -6.956], [-1.517, 4.567, -6.956], [-4.556, 1.35, -6.865], [-1.518, 1.35, -6.865], [-3.037, 0.164, -5.037], [0.002, 0.164, -5.037], [-3.038, 2.77, -4.931], [0.0, 2.77, -4.931], [-1.519, 1.561, -4.864], [-4.557, 1.561, -4.864], [-3.038, 4.38, -4.054], [0.0, 4.38, -4.054], [-1.519, 4.423, -3.02], [-4.557, 4.423, -3.02], [-1.519, 1.426, -2.931], [-4.557, 1.426, -2.931], [0.0, 1.469, -1.897], [-3.038, 1.469, -1.897], [-1.519, 4.288, -1.087], [-4.557, 4.288, -1.087], [0.0, 3.079, -1.02], [-3.038, 3.079, -1.02], [0.0, 5.69, -0.913], [-3.038, 5.69, -0.913], [-1.519, 4.504, 0.913], [-4.557, 4.504, 0.913], [-1.519, 1.308, 1.02], [-4.557, 1.308, 1.02], [0.0, 0.099, 1.087], [-3.038, 0.099, 1.087], [-1.519, 2.918, 1.897], [-4.557, 2.918, 1.897], [0.0, 2.961, 2.931], [-3.038, 2.961, 2.931], [0.0, 5.772, 3.02], [-3.038, 5.772, 3.02], [-4.557, 0.006, 4.054], [-1.519, 0.006, 4.054], [0.0, 2.826, 4.864], [-3.038, 2.826, 4.864], [-4.557, 1.616, 4.931], [-1.519, 1.616, 4.931], [-4.559, 4.222, 5.036], [-1.52, 4.222, 5.036], [-0.001, 3.035, 6.864], [-3.039, 3.035, 6.864], [-3.04, 5.627, 6.954], [-0.002, 5.627, 6.954], [-4.559, 4.426, 7.06], [-1.521, 4.426, 7.06], [-3.041, 1.433, 7.811], [-0.003, 1.433, 7.811], [-4.56, 1.464, 8.831], [-1.522, 1.464, 8.832], [-4.561, 4.309, 9.008], [-1.523, 4.308, 9.008], [-0.004, 4.321, 10.067], [-3.042, 4.321, 10.067], [-1.522, 1.422, 10.739], [-4.561, 1.422, 10.738], [-3.041, 0.162, 10.932], [-0.002, 0.161, 10.932], [-0.006, 2.691, 10.982], [-3.045, 2.692, 10.983], [-3.438, 3.417, 14.066], [-0.398, 3.408, 14.083], [-1.775, 0.494, 14.123], [-4.813, 0.511, 14.152], [-2.194, 2.3, 16.842], [-5.232, 2.308, 16.874], [-3.464, 5.216, 16.885], [-0.427, 5.223, 16.885], [-3.439, -0.444, 19.91], [-2.194, 2.466, 19.856], [-0.401, -0.445, 19.912], [-5.232, 2.463, 19.885]]}}], "notes_on_the_results": {"notes": ["at electron barriers under 0.31 eV the Fermi level is inside r²SCAN's own conduction band, whose electrons may hold the barrier up", "the learned potential has this contact's own cell up to 4% from r²SCAN's, so its choice of cells, and the strain energy that the interface energy rests on, are less sure", "the valence edge is the highest level on the k-mesh, without spin–orbit coupling, so the gap and the hole barrier may be a little over this method's converged values"]}, "run_times": ["structure search with the learned potential PET-MAD, 3 runs (100 to 203 atoms): 422 to 825 s each on 16 vCPUs (Intel Xeon).", "r²SCAN relaxation of a contact's cell (203 atoms): 117 s on 32 vCPUs (AMD EPYC).", "r²SCAN single point of a contact's cell (203 atoms): 254 s on 32 vCPUs (Intel Xeon).", "r²SCAN single point of the bulk semiconductor in the DFT code (10 atoms): 6 s on 16 vCPUs (AMD EPYC).", "r²SCAN single points of the bulk references in the DFT code, 4 runs (1 to 10 atoms): 6 to 8 s each on 8 vCPUs (AMD EPYC, Intel Xeon).", "r²SCAN relaxation of a contact's cell, 2 runs (100 atoms): 94 to 96 s each on 16 vCPUs (AMD EPYC).", "r²SCAN single point of a contact's cell, 2 runs (100 atoms): 46 to 55 s each on 16 vCPUs (AMD EPYC)."]}